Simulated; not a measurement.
{"formula": "Na3Cd2RhO6", "space_group": "C2/m", "property": "relaxed structure and formation energy", "method": {"name": "r²SCAN", "program": "dft", "known_error": "On oxides and halides in our tests, it missed measured formation enthalpies by 0.07 eV per atom and volumes by 1% on average. Its competing phases and elements may have used any of our builds. Put on one zero, their energies agreed within 0.13 meV per atom in nine of ten, but about one magnetic run in fifty ended in another state."}, "notes": ["A learned potential took the relaxation's first steps, and DFT finished it. No distortion of lower symmetry was looked for, except any that an order of spins or orbitals brings, so the crystal may be unstable against one.", "The hull is built from a list of measured and predicted phases of these elements, in the same method. Most of those were relaxed by a learned potential and then loosely by DFT, which in a few left the potential's cell as it was.", "In our tests the cohesive energies of 22 transition metals missed by 0.4 eV per atom on average, and a compound carries its elements' errors in proportion.", "A label such as Na1 counts that element's sites, in the structure's order.", "The formation energy is relative to bcc Na, hcp Cd, fcc Rh and O₂ molecules.", "Our list of phases has no other structure of this formula, so none was compared.", "Without a U, r²SCAN can turn an insulating oxide or halide with moments into a metal.", "The calculation leaves out spin–orbit coupling, which is strong on Rh, and can change or remove the moments, and with them the order and any gap.", "r²SCAN can give a metal moments that are too large, or that the real one lacks, and can choose the wrong order."], "caution": "Some of these results are doubtful; see the notes after them.", "structure": {"cell": {"a": 5.656, "b": 9.763, "c": 5.646, "beta": 110.16}, "sites": [["Na", "2a", 0, 0, 0], ["Na", "4g", 0, 0.3331, 0], ["Cd", "4h", 0, 0.168, 0.5], ["Rh", "2d", 0, 0.5, 0.5], ["O", "4i", 0.2815, 0, 0.7059], ["O", "8j", 0.2175, 0.3536, 0.7169]], "relaxed_in": "r²SCAN", "before_relaxation": {"source": "a calculated one from the Open Quantum Materials Database", "space_group": "C2/m", "cell": {"a": 5.695, "b": 9.839, "c": 5.621, "beta": 110.12}, "sites": [["Na", "2a", 0, 0, 0], ["Na", "4g", 0, 0.3296, 0], ["Cd", "4h", 0, 0.167, 0.5], ["Rh", "2d", 0, 0.5, 0.5], ["O", "4i", 0.2814, 0, 0.7133], ["O", "8j", 0.2192, 0.3535, 0.7197]]}}, "values": {"formation_energy_eV_per_atom": -1.335, "energy_above_hull_meV_per_atom": 17, "cohesive_energy_eV_per_atom": 3.66, "band_gap_eV": 0.0, "states_at_fermi_level_per_eV_per_atom": 0.18, "unenhanced_sommerfeld_coefficient_mJ_per_K2_per_mol_of_atoms": 0.42, "density_g_per_cm3": 5.59, "volume_Å3_per_atom": 12.2, "magnetic_order": "antiferromagnetic", "kind_of_order_is_decided_in_this_method": false, "net_moment_μB_per_formula_unit": 0.0, "dimensions_of_bonding": 3, "is_polar": false, "nearest_neighbours_Å": {"Rh–O": 1.97, "Cd–O": 2.29, "Na–O": 2.32}, "neighbours": {"Na1": "6 O (4 at 2.32 and 2 at 2.67 Å) [NaO₆ octahedron, uneven bonds, angles 76 to 104°]", "Na2": "6 O (2 at 2.34, 2 at 2.35 and 2 at 2.58 Å) [NaO₆ octahedron, uneven bonds, angles 74 to 99°]", "Cd": "6 O (2 at 2.29, 2 at 2.30 and 2 at 2.33 Å) [CdO₆ octahedron, angles 74 to 99°]", "Rh": "6 O (2 at 1.97 and 4 at 2.00 Å) [RhO₆ octahedron]", "O1": "1 Rh at 1.97 Å, 2 Cd at 2.30 Å and 3 Na (2 at 2.35 and 1 at 2.67 Å)", "O2": "1 Rh at 2.00 Å, 2 Cd at 2.29 and 2.33 Å and 3 Na (1 at 2.32, 1 at 2.34 and 1 at 2.58 Å)"}, "shortest_distances_of_other_pairs_Å": {"Na–Cd": 3.24, "Na–Rh": 3.24, "Cd–Rh": 3.24, "Cd–Cd": 3.25, "Na–Na": 3.25}, "lowest_mixture_of_other_formulas": [{"formula": "Na3RhO4", "space_group": "C2/m", "share_of_atoms": 0.667, "formation_energy_eV_per_atom": -1.4, "structure_is_from": "our own calculations"}, {"formula": "CdO", "space_group": "Fm-3m", "share_of_atoms": 0.333, "formation_energy_eV_per_atom": -1.257, "structure_is_from": "the Materials Project"}], "energy_above_that_mixture_meV_per_atom": 17}, "notes_on_the_results": {"notes": ["The states at the Fermi level are averaged over about 0.1 eV. Its bands overlap so little that this average may be what gives it most of them, so they and the Sommerfeld coefficient are only rough.", "Through its 6 O, each Na shares edges with 6 Na, 4 Cd and 2 Rh, and corners with 4 Cd and 2 Rh. Through its 6 O, Cd shares edges with 6 Na, 3 Cd and 3 Rh, and corners with 6 Na. Through its 6 O, Rh shares edges with 6 Na and 6 Cd, and corners with 6 Na.", "The magnetic order is undecided, since the lowest states are too close to rank with confidence.", "Any gap is under 0.05 eV, as the valence and conduction bands touch or nearly do."]}, "run_times": {"relaxation_and_ground_state": ["The learned potential PET-MAD, first guess at the structure, which DFT may not use (12 atoms): 12 s on 4 vCPUs (AMD EPYC).", "r²SCAN single point, 2 runs (12 atoms): 18 s (192 k-points, light settings) and 28 s (4×4×4 k-mesh, spin-polarised) on 4 vCPUs (Intel Xeon).", "r²SCAN single point, 10 runs (spin-polarised): from 12 s (12 atoms, 192 k-points, light settings) to 68 s (24 atoms, 300 k-points) on 16 vCPUs (Intel Xeon), summing to 5.1 min.", "r²SCAN relaxation (12 atoms, 256 k-points, spin-polarised, 6 steps): 32 s on 16 vCPUs (Intel Xeon).", "r²SCAN single point with band energies, 2 runs (24 atoms, 300 k-points, spin-polarised): 71 s (bands at 52 k-points) and 3.0 min (bands at 246 k-points) on 16 vCPUs (Intel Xeon).", "Together these used 2.7 vCPU-hours."]}}